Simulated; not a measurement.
{"formula": "Na2S", "space_group": "Fm-3m", "property": "point defect", "of": {"defect": "interstitial Cu"}, "method": {"name": "r²SCAN supercell at one k-point, searched from several starting structures in PBEsol, corrected for its size, and set against HSE06's band edges", "program": "VASP 6.6.1, with our DFT code for the band edges and the permittivity, and pydefect 0.10.1 for the correction", "known_error": "Twenty-nine levels of Ti to Cu, nearly all in tetrahedral semiconductors, were 0.2 eV from measured ones on average, but both in gaps of over 3.5 eV were 0.8 too high; formation energies were 0.5 eV off for Schottky and Frenkel pairs, nearly all in halides, and a like calculation of neutral oxygen vacancies was 0.8 eV off."}, "notes": ["The remaining notes are on the crystal's structure and ground state.", "The gap in r²SCAN is typically 20 to 30% too narrow, by our tests."], "caution": "The crystal's structure or ground state is in some doubt; see the notes after the results.", "values": {"host_band_gap_eV": 3.53, "stable_charges": [2, 1, -1], "transition_levels": [{"charges": "+2/+1", "above_valence_band_eV": 0.54, "below_conduction_band_eV": 2.98}, {"charges": "+1/-1", "above_valence_band_eV": 3.18, "below_conduction_band_eV": 0.35}], "formation_energy_with_fermi_level_at_valence_band_top_eV": {"+3": -0.01, "+2": -0.77, "+1": -0.23, "0": 3.1, "-1": 6.14}, "formation_energy_with_fermi_level_in_mid_gap_eV": 1.53, "growth_for_these_energies": {"favours_the_defect": "most", "chemical_potentials_from_elements_at_0_K_eV": {"Cu": 0.0}, "in_equilibrium_with": ["elemental Cu"]}, "unpaired_electrons": {"+2": 1, "+1": 0, "-1": 0}, "capture_of_a_carrier": {"charge_before": 2, "captures": "electron", "zero_phonon_line_eV": 2.99, "relaxation_energy_eV": 0.47, "mean_phonon_energy_meV": null, "huang_rhys_factor": null, "classical_barrier_to_nonradiative_capture_eV": null, "emission_peak_if_radiative_eV": 2.51, "emission_width_at_300_K_eV": 0.39}}, "structure": {"cell": {"a": 6.509}, "sites": [["Na", "8c", 0.25, 0.25, 0.25], ["S", "4a", 0, 0, 0]], "relaxed_in": "r²SCAN", "starting_structure": "a measured one from the Crystallography Open Database"}, "ground_state": {"method": "r²SCAN", "program": "our DFT code", "energy_above_hull_meV_per_atom": 0, "magnetic_order": "none"}, "notes_on_the_results": {"notes": ["Charges from +3 to −1 were calculated, in a supercell of 48 atoms whose images lie 11.3 Å apart. There, at one mean-value k-point, away from Γ, VASP relaxed 15 defect structures with PBEsol, and then, with r²SCAN, the best at each charge that the defect held. A relaxation stops, often at its first step in the second functional, once it is predicted to gain under 4 meV more in the first or 8 meV in the second, and that gain is counted. One that runs out of steps may have up to 50 meV left. The size correction (after Kumagai and Oba) uses a static permittivity of 6.2.", "Aligned by the mean electrostatic potential, HSE06's valence-band top lies 0.42 eV below r²SCAN's, and its conduction-band bottom level with r²SCAN's, whose gap is 3.11 eV with the supercell's settings. Unless it is said below, a deep level stays put while those edges move, so its depth changes by that edge's shift.", "The level (+1/−1) takes more than one electron at once (negative U), and there the charge 0 lies 0.15 eV higher.", "At a charge of +1, it has 2 S at 2.16 Å and 1 Na at 2.61 Å, and 2 Na atoms have moved 1.1 to 1.3 Å away from it. At a charge of +2, with one unpaired electron and 55% of the atoms' spin on one Cu, it has 3 S at 2.24 to 2.29 Å, and one Na atom has moved 2.6 Å away from it. At a charge of −1, it has 8 Na at 2.78 Å.", "At a charge of +2 the defect can capture an electron from the conduction-band bottom, which frees 2.99 eV. The atoms then move, and give 0.47 eV to phonons, so the emission peaks at 2.51 eV. Of that relaxation, 0.17 eV is the correction for the cell's size, mostly for the ions' polarisation beyond it. The motion and its forces are only those within the cell. By the forces that set off that motion, the phonons' mean energy is 31 meV, and so the Huang–Rhys factor is 15. That makes the band 0.29 eV wide at half its height in the cold, and 0.39 eV at 300 K. The two states' parabolas cross 3.3 eV up, which is the classical barrier to capture without light. Any error in HSE06's gap passes into these energies. The atoms' path between the two charges isn't known, so the phonons' energy, the Huang–Rhys factor and the barrier can't be trusted. This isn't the light of a transition within Cu's own d or f shells, which wasn't calculated. In our tests in GaN, this method's emission peaks were 0.15 to 0.9 eV too low.", "Where Cu has a partly filled d or f shell, its levels are less sure, since r²SCAN misplaces such a shell. At a charge of −1, besides the usual starting structures, one of the structures began with this Cu in the void that it takes at a charge of +1. No such starting structure gave a lower state that holds its charge.", "With the Fermi level less than 0.39 eV above the valence-band top its energy is below zero, so it would form until it had pushed the Fermi level back.", "The size correction reaches 2.6 eV, so the energy at a charge of +3 is less sure. Each charge's spin was chosen at a k-point that splits degenerate levels, and in PBEsol unless another came close there, so a higher one may be the true one. Only its likeliest places were calculated, so a lower one may have been missed. At a charge of +2 it has pushed one Na so far that it may have taken that atom's site, and left that atom as the interstitial. The two may then cost less apart. Only the nearest neighbours are listed, so longer bonds may be left out. HSE06 often makes so wide a gap too narrow, by a few tenths of an eV or, in the widest, by over 2 eV, so levels may lie further from one edge or both than is given, and one just inside the true gap may be missed. The edges' error also passes into the formation energies of charged states, and of those with a shallow or localised carrier.", "The remaining notes are on the crystal's structure and ground state.", "Learned potentials relaxed some other structures of this formula and put them higher, and DFT didn't calculate them, so one may still be lower."]}, "run_times": {"this_property": ["Our DFT code, r²SCAN single point (3 atoms, 5×5×5 k-mesh): 5 s on 4 vCPUs (AMD EPYC).", "Our DFT code, HSE06 single point with band energies (3 atoms, 4×4×4 k-mesh, bands at 1 k-point): 8 s on 16 vCPUs (AMD EPYC).", "Our DFT code, r²SCAN single point with band energies (3 atoms, 7×7×7 k-mesh, bands at 4 k-points): 5 s on 4 vCPUs (AMD EPYC).", "Our DFT code, r²SCAN DFPT Γ-point phonons, permittivity and Born charges with their ground state (3 atoms, 5×5×5 k-mesh, further k-points of its own for the field's response): 16 s on 4 vCPUs (Intel Xeon).", "pydefect, finite-size charge corrections, 18 runs: 2 to 5 s each on 4 vCPUs, summing to 48 s.", "Its runs, timed or not, include those on the perfect crystal, and any on an element, but not those behind its hull of competing phases."]}}